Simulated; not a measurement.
{"formula": "Y2Te3", "space_group": "R-3m", "property": "point defect", "of": {"defect": "Sm on Y's site"}, "method": {"name": "HSE06 supercell at one k-point, with the atoms held where r²SCAN+rVV10 left them after a search in PBEsol, and corrected for its size, with the 4f electrons of Sm held in the core, as many as Sm³⁺ has", "program": "VASP 6.6.1, with our DFT code for the band gap and the permittivities, and pydefect 0.10.1 for the correction", "known_error": "This sort of defect wasn't checked systematically, but donors' levels deeper than 0.1 eV were 0.3 eV from measured ones on average, and anion vacancies' 0.5 eV; any level at which the 4f shell of Sm gains or loses an electron is missing, and so is any charge that needs one."}, "notes": ["Charges from +2 to −2 were calculated, in a supercell of 50 atoms whose images lie 11.5 Å apart. There, at one mean-value k-point, away from Γ, VASP relaxed 15 defect structures with PBEsol, and then, with r²SCAN+rVV10, the best at each charge that the defect held. A relaxation stops, often at its first step in the second functional, once it is predicted to gain under 4 meV more in the first or 8 meV in the second, and that gain is counted. One that runs out of steps may have up to 50 meV left. The size correction (after Kumagai and Oba) uses a static permittivity of 7.7 to 17.2 by axis.", "The 4f electrons of Sm are held in the core, so any band edge, level or trapping that they would bring is left out.", "An electron that might trap itself beside it wasn't sought. Only the nearest neighbours are listed, so longer bonds may be left out.", "The remaining notes are on the crystal's structure and ground state.", "The gap in r²SCAN+rVV10 is typically 20 to 30% too narrow, by our tests.", "With spin–orbit coupling a gap in r²SCAN+rVV10 is usually too narrow, so it needn't be nearer the real one than the gap without."], "caution": "The crystal's structure or ground state is in some doubt; see the notes after the results.", "values": {"host_band_gap_eV": 1.51, "stable_charges": [0], "transition_levels": []}, "structure": {"cell": {"a": 4.365, "c": 31.413}, "sites": [["Y", "6c", 0, 0, 0.3969], ["Te", "3a", 0, 0, 0], ["Te", "6c", 0, 0, 0.2196]], "relaxed_in": "r²SCAN+rVV10", "starting_structure": "a calculated one from the Alexandria database"}, "ground_state": {"method": "r²SCAN+rVV10", "program": "our DFT code", "energy_above_hull_meV_per_atom": 74, "magnetic_order": "none"}, "notes_on_the_results": {"notes": ["VASP then ran HSE06 on one of the defect's structures and on the perfect cell, with the atoms held. Those are the states that were stable in r²SCAN or might become so, and the hybrid hasn't tested any other charge. The valence-band top is the perfect cell's highest level, moved by r²SCAN's step from its k-point to the true top, and the gap of 1.5 eV is HSE06's by our DFT code. These values leave out spin–orbit coupling, which narrows the ground state's gap by 0.21 eV.", "The defect is neutral at every Fermi level, with no level found in the gap. No positive state was found to be stable in the gap. No negative state was found to be stable in the gap.", "Counting from the valence-band top, the study from r²SCAN+rVV10's energies, in the same gap, has no level in the gap.", "At a charge of 0, it has 6 Te at 3.01 to 3.26 Å, where Y had 6 Te at 2.97 to 3.22 Å.", "The remaining notes are on the crystal's structure and ground state.", "The crystal lies 74 meV per atom above another structure of this formula, one from the Materials Project in space group Fddd."]}, "run_times": {"this_property": ["Our DFT code, r²SCAN single point, 2 runs (5 atoms): 5 s (64 k-points) and 9 s (338 k-points) on 4 vCPUs (Intel Xeon).", "Our DFT code, r²SCAN single point with band energies, 4 runs (5 atoms): from 7 s (64 k-points, bands at 19 k-points) to 9 s (64 k-points, bands at 49 k-points) on 4 vCPUs (Intel Xeon), summing to 31 s.", "Our DFT code, HSE06 single point with band energies (5 atoms, 100 k-points, bands at 4 k-points): 80 s on 16 vCPUs (Intel Xeon).", "Our DFT code, r²SCAN DFPT Γ-point phonons, permittivity and Born charges with their ground state (5 atoms, 100 k-points, 500-point k-mesh for the density and further k-points of its own for the field's response): 71 s on 16 vCPUs (Intel Xeon).", "pydefect, finite-size charge corrections, 12 runs: 2 s each on 4 vCPUs (AMD EPYC), summing to 24 s.", "Its runs, timed or not, include those on the perfect crystal, and the semilocal search for the defect's structures."]}}